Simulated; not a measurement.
{"formula": "Ti3NiPd3As4", "space_group": "Pm", "property": "Bader charges", "method": {"name": "r²SCAN, with Bader's analysis of the density", "program": "our DFT code", "known_error": "In our tests on over 100 crystals, our DFT code's and VASP's mean charges of an element differed by 0.01 e in the median, and by about 0.3 e at most, in perchlorates, where our DFT code's match a calculation with all the electrons."}, "notes": ["Sites are numbered by element in the order of the structure's list, and are given only where an element's atoms differ by 0.05 e or more.", "A Bader charge is not an oxidation state: in a salt it's usually smaller, and in an alloy it also counts how the atoms share the space.", "Our own script averages the atoms' charges, and gives any maximum of the density on a bond between two like atoms of a non-metal or metalloid to those atoms.", "Electrons between the atoms, as in an electride, count as an atom's unless the density has a maximum there."], "values": {"mean_charges_e": {"Ti": 1.47, "Ni": -0.13, "Pd": -0.43, "As": -0.75}, "charges_of_unlike_sites_e": {"Ti1": 1.45, "Ti2": 1.45, "Ti3": 1.51, "Pd1": -0.43, "Pd2": -0.39, "Pd3": -0.47, "As1": -0.65, "As2": -0.57, "As3": -0.75, "As4": -1.02}, "mean_basin_volumes_Å3": {"Ti": 10.4, "Ni": 12.6, "Pd": 17.9, "As": 20.2}}, "structure": {"cell": {"a": 6.334, "b": 3.772, "c": 7.454, "beta": 90.48}, "sites": [["Ti", "1a", 0, 0, 0], ["Ti", "1a", 0.4984, 0, 0.1237], ["Ti", "1b", 0.5816, 0.5, 0.5024], ["Ni", "1b", 0.673, 0.5, 0.872], ["Pd", "1a", 0.4122, 0, 0.7547], ["Pd", "1a", 0.8895, 0, 0.3861], ["Pd", "1b", 0.1851, 0.5, 0.2545], ["As", "1a", 0.3052, 0, 0.4387], ["As", "1a", 0.8103, 0, 0.707], ["As", "1b", 0.2756, 0.5, 0.9328], ["As", "1b", 0.777, 0.5, 0.1757]], "relaxed_in": "r²SCAN", "starting_structure": "a calculated one from the Open Quantum Materials Database"}, "ground_state": {"method": "r²SCAN", "program": "our DFT code", "energy_above_hull_meV_per_atom": 11, "magnetic_order": "none"}, "run_times": {"this_property": ["Our DFT code, r²SCAN single point with Bader charges (11 atoms, 480 k-points): 32 s on 16 vCPUs (AMD EPYC)."]}}